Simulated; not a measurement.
{"material": "amorphous Zr₀.₈Zn₀.₂O₁.₈ on GaN", "family": "amorphous insulators on GaN and silicon carbide", "design": {"channel": "GaN", "host": "Zr", "guest": "Zn", "share": 0.2, "nitrogen": 0}, "what": "one cell of amorphous Zr₀.₈Zn₀.₂O₁.₈", "formula": "Zn7Zr28O63", "method": "Quenched from the melt with the learned potential PET-MAD, which also gave the vibrations, and relaxed with its cell in r²SCAN (our DFT code). The gap with vibrations is from one snapshot, so its difference from the gap at rest is noisy. A gap is at Γ. It passes over one filled level for every 20 anions, and up to as many empty ones that are spread over fewer than ten atoms. The optical permittivity is from r²SCAN in VASP.", "check_against_measurements": {"summary": "Barriers for holes were compared with 18 photoemission values from three groups, mostly of simple oxides on GaN. A change of insulator within one group's values was 0.63 eV off, against 1.03 eV for predicting no change, but among the metal oxides alone it was hardly better than predicting no change. Barriers for electrons failed the same check (1.6 eV off, no better than no change), and oxynitrides, the interface's own dipole and the other properties are unchecked.", "properties": {"barrier for holes": {"bar": "missed, with an error in a change of 0.63 eV, where 0.5 was allowed and predicting no change gives 1.03", "least_change_taken_as_resolved": "0.65 eV"}}, "failed": {"barrier for electrons": "an error in a change of 1.63 eV, against a bar of 0.50 and 1.60 for predicting no change"}}, "known_limit": "Against 12 measured cases on GaN and SiC, ten of this method's conduction edges were within about 0.8 eV, as often high as low. MgO's was about 3 eV too low, and that of an oxide of Al and Ti 1.5 eV too high. So a change in the barrier for electrons between insulators was no better than predicting none.", "caveats": ["By our own rule, a cell is partly crystallised if its cations' strongest Bragg peak is over half a perfect crystal's. Glassy ones have 0.15 to 0.4 of it, and some lie between.", "The hybrid's gaps of these glasses can miss those of real films by about 2 eV either way. Silica's is 9.9 eV against a measured 8.9 (Afanas'ev and Stesmans, 2000), and MgO's barriers on GaN are 2.3 eV for holes and 0.1 for electrons, against a measured 1.2 and 2.8 (Supardan and colleagues, 2019)."], "quench_ps": 14.4, "partly_crystallised": false, "density_g_cm3": 5.269, "optical_permittivity_zz": 4.318, "gap_ev": {"r2scan": 4.271, "hse06": 5.402, "dielectric_dependent_pbe0": 5.99, "dielectric_dependent_pbe0_with_vibrations": 5.655}, "cations": {"Zn": {"anions_around": 4.143, "median_bond_angstrom": 1.993}, "Zr": {"anions_around": 6.357, "median_bond_angstrom": 2.108}}, "largest_force_left_ev_angstrom": 0.016, "structure_from_learned_potential": {"lattice_angstrom": [[10.816, 0.0, 0.0], [0.0, 10.816, 0.0], [0.0, 0.0, 10.816]], "sites_fractional": [["O", 0.7186, 0.3268, 0.7033], ["Zr", 0.2959, 0.7585, 0.8833], ["Zr", 0.6249, 0.2526, 0.3277], ["Zr", 0.8157, 0.2303, 0.5659], ["O", 0.1375, 0.117, 0.885], ["O", 0.051, 0.604, 0.4813], ["O", 0.922, 0.8843, 0.1009], ["Zr", 0.7788, 0.9014, 0.231], ["Zn", 0.0921, 0.5449, 0.3185], ["Zr", 0.5416, 0.9069, 0.8118], ["O", 0.3033, 0.1344, 0.3353], ["O", 0.265, 0.4937, 0.3057], ["Zr", 0.3813, 0.2015, 0.5276], ["Zr", 0.0599, 0.1117, 0.7072], ["O", 0.9083, 0.0702, 0.275], ["O", 0.4438, 0.3217, 0.653], ["O", 0.8905, 0.1817, 0.7557], ["O", 0.5744, 0.8302, 0.4289], ["Zr", 0.0926, 0.77, 0.1419], ["O", 0.9595, 0.9478, 0.8347], ["Zr", 0.0827, 0.3859, 0.5626], ["Zn", 0.565, 0.258, 0.7633], ["O", 0.1165, 0.2997, 0.7227], ["O", 0.6355, 0.3072, 0.9288], ["O", 0.2436, 0.7179, 0.2511], ["Zr", 0.9285, 0.5373, 0.0322], ["O", 0.5066, 0.5519, 0.029], ["O", 0.6641, 0.0411, 0.3193], ["O", 0.4385, 0.7827, 0.6968], ["Zr", 0.1811, 0.6518, 0.6148], ["O", 0.6378, 0.9079, 0.1108], ["O", 0.4839, 0.6812, 0.2145], ["Zr", 0.8682, 0.7788, 0.8628], ["O", 0.054, 0.3624, 0.3054], ["O", 0.0065, 0.1935, 0.5324], ["O", 0.3046, 0.5828, 0.8058], ["Zr", 0.2469, 0.0212, 0.1978], ["O", 0.3589, 0.3772, 0.1329], ["O", 0.8214, 0.0421, 0.5322], ["O", 0.9917, 0.6168, 0.1942], ["O", 0.2645, 0.1171, 0.6701], ["Zr", 0.6344, 0.9956, 0.4994], ["O", 0.6187, 0.1875, 0.5151], ["O", 0.8934, 0.4096, 0.5667], ["O", 0.0871, 0.4389, 0.9954], ["Zn", 0.5196, 0.0326, 0.147], ["O", 0.5731, 0.2026, 0.1588], ["O", 0.0089, 0.7014, 0.9605], ["Zn", 0.3897, 0.4731, 0.4411], ["O", 0.2316, 0.6627, 0.0302], ["O", 0.8694, 0.455, 0.852], ["Zr", 0.2893, 0.9264, 0.6338], ["O", 0.8547, 0.6876, 0.7048], ["O", 0.8484, 0.374, 0.0926], ["O", 0.0795, 0.5245, 0.7091], ["O", 0.3629, 0.0894, 0.0537], ["O", 0.8951, 0.1591, 0.028], ["O", 0.0996, 0.968, 0.5815], ["Zr", 0.9346, 0.2474, 0.2122], ["O", 0.4036, 0.9309, 0.2486], ["O", 0.1712, 0.9122, 0.0409], ["O", 0.225, 0.3005, 0.4722], ["O", 0.6186, 0.4304, 0.2395], ["O", 0.4514, 0.3163, 0.3862], ["Zr", 0.7849, 0.5097, 0.6859], ["Zr", 0.5872, 0.7103, 0.5844], ["Zr", 0.1839, 0.4313, 0.8458], ["Zr", 0.5397, 0.373, 0.077], ["O", 0.1119, 0.9214, 0.2886], ["Zn", 0.4308, 0.4911, 0.7108], ["Zr", 0.3987, 0.7818, 0.3528], ["O", 0.7739, 0.6403, 0.9809], ["Zr", 0.33, 0.1344, 0.879], ["O", 0.4383, 0.0146, 0.5414], ["Zr", 0.2393, 0.3003, 0.2744], ["O", 0.466, 0.7929, 0.9532], ["Zn", 0.6438, 0.5923, 0.3255], ["O", 0.6936, 0.8393, 0.8957], ["O", 0.2774, 0.7858, 0.5025], ["Zr", 0.619, 0.7213, 0.0556], ["O", 0.6515, 0.8806, 0.6546], ["O", 0.727, 0.7172, 0.2209], ["O", 0.735, 0.6084, 0.4986], ["O", 0.179, 0.793, 0.7372], ["O", 0.8062, 0.2774, 0.363], ["O", 0.8817, 0.8428, 0.3943], ["Zr", 0.8169, 0.2858, 0.9007], ["O", 0.4857, 0.6192, 0.4507], ["O", 0.2828, 0.5057, 0.5784], ["O", 0.5991, 0.5614, 0.7053], ["Zr", 0.0128, 0.0206, 0.9927], ["Zr", 0.3449, 0.5757, 0.1478], ["Zn", 0.891, 0.6865, 0.4778], ["O", 0.3367, 0.9441, 0.8225], ["O", 0.5193, 0.0941, 0.8184], ["O", 0.1235, 0.1751, 0.1672], ["O", 0.3335, 0.3206, 0.8798], ["Zr", 0.9866, 0.9931, 0.4272]]}, "structure_after_r2scan": {"lattice_angstrom": [[10.417, -0.132, -0.214], [-0.132, 11.255, 0.168], [-0.214, 0.168, 10.815]], "sites_fractional": [["O", 0.7096, 0.3304, 0.6956], ["Zr", 0.3273, 0.7289, 0.8475], ["Zr", 0.5938, 0.2579, 0.3194], ["Zr", 0.793, 0.2236, 0.5698], ["O", 0.1375, 0.1206, 0.9077], ["O", 0.0374, 0.6502, 0.4401], ["O", 0.9187, 0.8697, 0.0926], ["Zr", 0.7855, 0.9028, 0.2287], ["Zn", 0.0648, 0.5413, 0.3136], ["Zr", 0.5483, 0.9149, 0.8066], ["O", 0.3758, 0.1643, 0.3188], ["O", 0.246, 0.4968, 0.2954], ["Zr", 0.3816, 0.1994, 0.5373], ["Zr", 0.0521, 0.1092, 0.7294], ["O", 0.9235, 0.0587, 0.2609], ["O", 0.42, 0.3286, 0.6616], ["O", 0.8766, 0.18, 0.7595], ["O", 0.5779, 0.8145, 0.4418], ["Zr", 0.1044, 0.7609, 0.1056], ["O", 0.9649, 0.9591, 0.8546], ["Zr", 0.073, 0.3642, 0.5444], ["Zn", 0.5496, 0.2667, 0.7755], ["O", 0.1131, 0.3024, 0.7227], ["O", 0.6388, 0.3234, 0.9262], ["O", 0.2441, 0.7226, 0.2397], ["Zr", 0.9499, 0.5336, 0.9985], ["O", 0.5153, 0.5683, 0.0432], ["O", 0.6547, 0.0288, 0.3089], ["O", 0.4642, 0.7678, 0.7136], ["Zr", 0.1565, 0.6382, 0.59], ["O", 0.6417, 0.9067, 0.1018], ["O", 0.4765, 0.6339, 0.2787], ["Zr", 0.8802, 0.7889, 0.8407], ["O", 0.0413, 0.3638, 0.3261], ["O", 0.9938, 0.1821, 0.5427], ["O", 0.3163, 0.5539, 0.7809], ["Zr", 0.2587, 0.0321, 0.2467], ["O", 0.3571, 0.3925, 0.1337], ["O", 0.7985, 0.0471, 0.5319], ["O", 0.0055, 0.6121, 0.1614], ["O", 0.2521, 0.112, 0.6775], ["Zr", 0.6127, 0.9895, 0.4879], ["O", 0.5943, 0.182, 0.5084], ["O", 0.8765, 0.3879, 0.536], ["O", 0.1234, 0.455, 0.9658], ["Zn", 0.5301, 0.0275, 0.1573], ["O", 0.5662, 0.2144, 0.1454], ["O", 0.0278, 0.7063, 0.9333], ["Zn", 0.3821, 0.4969, 0.4348], ["O", 0.2568, 0.6814, 0.015], ["O", 0.8799, 0.4473, 0.8397], ["Zr", 0.2549, 0.9267, 0.6217], ["O", 0.8321, 0.7063, 0.6786], ["O", 0.8797, 0.3776, 0.08], ["O", 0.0206, 0.5283, 0.6581], ["O", 0.3684, 0.062, 0.068], ["O", 0.8814, 0.1616, 0.0352], ["O", 0.0592, 0.9604, 0.6221], ["Zr", 0.9265, 0.2486, 0.2189], ["O", 0.4042, 0.9233, 0.2828], ["O", 0.1526, 0.9392, 0.1128], ["O", 0.218, 0.2657, 0.4654], ["O", 0.6268, 0.4234, 0.2324], ["O", 0.4471, 0.3487, 0.4028], ["Zr", 0.8098, 0.5016, 0.6637], ["Zr", 0.6162, 0.7147, 0.606], ["Zr", 0.2273, 0.3976, 0.8383], ["Zr", 0.5355, 0.3808, 0.0663], ["O", 0.1661, 0.0009, 0.4055], ["Zn", 0.4584, 0.4999, 0.6744], ["Zr", 0.3931, 0.7672, 0.3728], ["O", 0.7931, 0.645, 0.9578], ["Zr", 0.3362, 0.1046, 0.8961], ["O", 0.4244, 0.0097, 0.5527], ["Zr", 0.2488, 0.3122, 0.2813], ["O", 0.4811, 0.7969, 0.9484], ["Zn", 0.6589, 0.5806, 0.3124], ["O", 0.7105, 0.8453, 0.8893], ["O", 0.2611, 0.7876, 0.501], ["Zr", 0.6444, 0.7278, 0.0371], ["O", 0.6553, 0.8961, 0.6549], ["O", 0.7283, 0.7185, 0.2138], ["O", 0.7295, 0.5998, 0.4847], ["O", 0.1826, 0.7673, 0.7216], ["O", 0.7905, 0.2521, 0.3499], ["O", 0.8754, 0.8626, 0.4006], ["Zr", 0.8185, 0.2873, 0.8982], ["O", 0.4519, 0.6233, 0.5273], ["O", 0.2284, 0.4838, 0.5435], ["O", 0.6298, 0.5592, 0.7132], ["Zr", 0.0036, 0.0285, 0.0233], ["Zr", 0.3459, 0.5797, 0.1508], ["Zn", 0.8738, 0.7081, 0.4726], ["O", 0.3321, 0.9298, 0.8128], ["O", 0.5222, 0.0955, 0.8223], ["O", 0.1316, 0.1896, 0.1916], ["O", 0.3661, 0.2909, 0.9078], ["Zr", 0.9768, 0.0136, 0.4477]]}, "run_times": ["r²SCAN and HSE06 on the channel's crystal in our DFT code (4 atoms): 11 s on 16 vCPUs (Intel Xeon).", "melt, quench and vibrations of the glass with PET-MAD, 6 runs (98 atoms): 1,277 to 1,939 s each on 4 vCPUs (AMD EPYC).", "r²SCAN relaxation of the glass in our DFT code, 6 runs (98 atoms): 162 to 649 s each on 16 vCPUs (Intel Xeon).", "levels of the glass in our DFT code, once with HSE06 and twice with dielectric-dependent PBE0, 6 runs (98 atoms): 333 to 477 s each on 16 vCPUs (Intel Xeon).", "melt and quench of the insulator on the channel with PET-MAD, 10 runs (289 atoms): 684 to 1,888 s each on 16 vCPUs (AMD EPYC, Intel Xeon).", "r²SCAN relaxation of the stack in our DFT code, 10 runs (379 atoms): 549 to 1,108 s each on 16 vCPUs (Intel Xeon)."]}